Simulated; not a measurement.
{"formula": "FeCo4Al5", "space_group": "P4/mmm", "property": "shifts of the vibrations at Γ with pressure", "method": {"name": "harmonic modes at Γ, from force constants by displacements in r²SCAN, in cells with 2% less and more volume, with the shape and atoms relaxed, in the same magnetic order", "program": "The DFT code, with our own scripts for the modes and their slopes", "known_error": "In our only test on a metal, Sb, the slope was nearly twice the measured one, while in 14 insulators without moments, half of 62 measured slopes, all under 10 cm⁻¹ per GPa, were met within 0.4."}, "notes": ["A Grüneisen parameter is −d ln ν/d ln V, and a slope is that times the frequency over the bulk modulus, both at zero pressure and 0 K.", "In our tests, two codes' Grüneisen parameters differed by up to 0.15 for lines above 170 cm⁻¹, and mostly by up to 0.4 for those from 90 to 150, and none under 90 was compared. For a line near 90 cm⁻¹ that pressure softens fast, they were −5.9 and −4.4.", "In our tests on 20 non-magnetic metals in r²SCAN, 1.5 times the k-points along each axis changed the highest line's Grüneisen parameter by 3% or less in 18, and by 10 and 14% in the other two.", "The k-points can move a metal's low modes far: in our tests a denser mesh raised one by half in one metal, and made a large imaginary one real in another.", "The remaining notes are on the crystal's structure and ground state.", "r²SCAN puts the magnetic metals Cr, Fe and Co too low in energy beside many of their compounds, so one that has been made can seem unstable, most of all where that element is among its competing phases.", "r²SCAN can give a metal moments that are too large, or that the real one lacks, and can choose the wrong order."], "caution": "Some of these results are doubtful; see the notes after them.", "values": {"highest_mode_slope_cm-1_per_GPa": 4.2, "highest_mode_gruneisen_parameter": 1.68, "least_gruneisen_parameter_of_modes_from_50_cm-1": 1.47, "modes": [{"frequency_cm-1": 100, "symmetry": "Eg", "allowed_in": "Raman", "gruneisen_parameter": 1.8, "slope_cm-1_per_GPa": 1.1, "kinetic_energy_and_motion": "Co 69%, Al 31%"}, {"frequency_cm-1": 111, "symmetry": "Eu", "allowed_in": "infrared", "gruneisen_parameter": 1.5, "slope_cm-1_per_GPa": 1.0, "kinetic_energy_and_motion": "Co 41%, Fe 34%, Al 25%"}, {"frequency_cm-1": 130, "symmetry": "A1g", "allowed_in": "Raman", "gruneisen_parameter": 1.9, "slope_cm-1_per_GPa": 1.5, "kinetic_energy_and_motion": "Co 74%, Al 26%"}, {"frequency_cm-1": 145, "symmetry": "A2u", "allowed_in": "infrared", "gruneisen_parameter": 1.8, "slope_cm-1_per_GPa": 1.6, "kinetic_energy_and_motion": "Co 45%, Fe 32%, Al 23%"}, {"frequency_cm-1": 183, "symmetry": "Eu", "allowed_in": "infrared", "gruneisen_parameter": 1.84, "slope_cm-1_per_GPa": 2.1, "kinetic_energy_and_motion": "Co 54%, Fe 39%"}, {"frequency_cm-1": 192, "symmetry": "Eg", "allowed_in": "Raman", "gruneisen_parameter": 1.54, "slope_cm-1_per_GPa": 1.8, "kinetic_energy_and_motion": "Co 85%"}, {"frequency_cm-1": 239, "symmetry": "A2u", "allowed_in": "infrared", "gruneisen_parameter": 1.67, "slope_cm-1_per_GPa": 2.5, "kinetic_energy_and_motion": "Co 59%, Fe 36%"}, {"frequency_cm-1": 241, "symmetry": "A1g", "allowed_in": "Raman", "gruneisen_parameter": 1.62, "slope_cm-1_per_GPa": 2.4, "kinetic_energy_and_motion": "Co 93%"}, {"frequency_cm-1": 283, "symmetry": "Eg", "allowed_in": "Raman", "gruneisen_parameter": 1.55, "slope_cm-1_per_GPa": 2.7, "kinetic_energy_and_motion": "Al 81%, Co 19%"}, {"frequency_cm-1": 300, "symmetry": "Eu", "allowed_in": "infrared", "gruneisen_parameter": 1.57, "slope_cm-1_per_GPa": 2.9, "kinetic_energy_and_motion": "Al 89%"}, {"frequency_cm-1": 321, "symmetry": "Eu", "allowed_in": "infrared", "gruneisen_parameter": 1.5, "slope_cm-1_per_GPa": 3.0, "kinetic_energy_and_motion": "Al 77%, Co 20%"}, {"frequency_cm-1": 332, "symmetry": "Eg", "allowed_in": "Raman", "gruneisen_parameter": 1.47, "slope_cm-1_per_GPa": 3.0, "kinetic_energy_and_motion": "Al 73%, Co 27%"}, {"frequency_cm-1": 343, "symmetry": "Eu", "allowed_in": "infrared", "gruneisen_parameter": 1.5, "slope_cm-1_per_GPa": 3.2, "kinetic_energy_and_motion": "Al 70%, Co 30%"}, {"frequency_cm-1": 351, "symmetry": "A2u", "allowed_in": "infrared", "gruneisen_parameter": 1.64, "slope_cm-1_per_GPa": 3.5, "kinetic_energy_and_motion": "Al 68%, Co 25%"}, {"frequency_cm-1": 366, "symmetry": "A1g", "allowed_in": "Raman", "gruneisen_parameter": 1.62, "slope_cm-1_per_GPa": 3.6, "kinetic_energy_and_motion": "Al 79%, Co 21%"}, {"frequency_cm-1": 392, "symmetry": "A2u", "allowed_in": "infrared", "gruneisen_parameter": 1.57, "slope_cm-1_per_GPa": 3.8, "kinetic_energy_and_motion": "Al 77%"}, {"frequency_cm-1": 398, "symmetry": "A1g", "allowed_in": "Raman", "gruneisen_parameter": 1.57, "slope_cm-1_per_GPa": 3.8, "kinetic_energy_and_motion": "Al 89%"}, {"frequency_cm-1": 410, "symmetry": "A2u", "allowed_in": "infrared", "gruneisen_parameter": 1.68, "slope_cm-1_per_GPa": 4.2, "kinetic_energy_and_motion": "Al 95%"}], "bulk_modulus_GPa": 163, "percent_change_of_axes_for_1_percent_of_volume": {"a": 0.29, "c": 0.43}}, "structure": {"cell": {"a": 2.799, "c": 14.821}, "sites": [["Fe", "1a", 0, 0, 0], ["Co", "2g", 0, 0, 0.2074], ["Co", "2g", 0, 0, 0.4026], ["Al", "1d", 0.5, 0.5, 0.5], ["Al", "2h", 0.5, 0.5, 0.1091], ["Al", "2h", 0.5, 0.5, 0.3045]], "relaxed_in": "r²SCAN", "starting_structure": "a calculated one from the Open Quantum Materials Database"}, "ground_state": {"method": "r²SCAN", "program": "dft", "energy_above_hull_meV_per_atom": 7, "magnetic_order": "antiferromagnetic"}, "notes_on_the_results": {"notes": ["If it's really a metal, free electrons largely hide the infrared lines.", "A separate calculation of its harmonic spectrum, by frozen waves, found no imaginary mode at its own wavevectors."]}, "run_times": {"this_property": ["r²SCAN relaxation in a fixed cell, 5 runs (20 atoms, 392 k-points, spin-polarised): from 21 s (1 step) to 40 s (4 steps) on 16 vCPUs (AMD EPYC), summing to 2.3 min.", "r²SCAN finite-difference Γ-point phonons with their ground state, 3 runs (20 atoms, 392 k-points, spin-polarised): 28 to 40 min each on 16 vCPUs (AMD EPYC), summing to 1.7 h.", "Together these used 28 vCPU-hours."]}}